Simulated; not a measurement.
{"formula": "Ba8Hf3Sb4O24", "space_group": "I4/mmm", "property": "refractive index and optical absorption", "method": {"name": "r²SCAN by independent particles, moved to HSE06's gap, without excitons, local fields, phonons or spin–orbit coupling", "program": "dft", "known_error": "In our tests on 54 crystals with direct gaps over 1.2 eV, it missed the refractive index measured below the gap by 3% on average, while Abbe numbers were about a quarter too high, and absorption near the edge was often only half the measured."}, "notes": ["If p, d or f levels of Sb form a band edge, spin–orbit coupling mixes them, which can brighten a weak or forbidden transition, though not one that parity forbids, and can shrink the spread between polarisations.", "The remaining notes are on the crystal's structure and ground state.", "The gap in r²SCAN is typically 20 to 30% too narrow, by our tests."], "structure": {"cell": {"a": 8.256, "c": 16.635}, "sites": [["Ba", "16m", 0.2336, 0.2336, 0.3816], ["Hf", "2a", 0, 0, 0], ["Hf", "4d", 0, 0.5, 0.25], ["Sb", "4c", 0, 0.5, 0], ["Sb", "4e", 0, 0, 0.2424], ["O", "4e", 0, 0, 0.1247], ["O", "4e", 0, 0, 0.3575], ["O", "8g", 0, 0.5, 0.1243], ["O", "8i", 0.2518, 0, 0], ["O", "8j", 0.2298, 0.5, 0], ["O", "16n", 0, 0.2468, 0.2436]], "relaxed_in": "r²SCAN", "starting_structure": "a guess, made by putting other elements into another crystal's structure, and relaxing or resizing it with learned potentials"}, "values": {"refractive_index_at_long_wavelengths": 1.96, "electronic_permittivity": 3.85, "refractive_index_at_589_nm": 1.99, "birefringence_at_long_wavelengths": 0.003, "birefringence_at_589_nm": 0.003, "abbe_number": 45, "onset_of_direct_absorption_at_1_per_μm_eV": 5.67, "onset_above_band_gap_eV": 0.46, "onset_of_direct_absorption_at_10_per_μm_eV": 6.37, "direct_absorption_at_589_nm_per_μm": 0, "efficiency_of_an_ideal_solar_cell_0.5_μm_thick_by_direct_absorption_percent": 0.0}, "ground_state": {"method": "r²SCAN", "program": "dft", "energy_above_hull_meV_per_atom": 0, "magnetic_order": "none"}, "notes_on_the_results": {"notes": ["Every transition is moved up by 1.05 eV, which makes the least direct gap 5.21 eV, as in HSE06. That is also its band gap. The calculated cell is nearly 4 copies of a smaller one, whose bands it folds together, so the least direct gap here may be an indirect gap of that smaller cell.", "The transition across r²SCAN's least direct gap, at Γ in this cell's folded zone, is forbidden or nearly so: its Kane energy 2|p|²/m is under 0.01 eV. The first transition at that point whose mean Kane energy is 1 eV or more lies 0.31 eV higher.", "Direct absorption that is under 1 per μm, but can still matter in a thick piece, begins at the least direct gap of 5.21 eV.", "Some polarisation reaches 1 per μm at 5.54 eV, and at 5.67 eV all of them do, a spread of 0.13 eV. By axis, it is first reached at 5.54 eV across c and 5.67 eV along c. In between, the strongest absorption falls back to 1.1 per μm, at 5.66 eV.", "Up to 12 eV, the mean ε₂, smoothed by 0.1 eV, has peaks of 4.8 at 7.9 eV and 5.0 at 10.0 eV.", "The onsets share the error of HSE06's gap. In our tests on crystals other than halides to which it gave 4 to 6 eV, HSE06 missed 14 measured band gaps by 0.4 eV on average, nearly always too narrow, and 28 edges of absorption by as much, either way."]}, "run_times": {"this_property": ["HSE06 single point with band energies (39 atoms, 16 k-points, bands at 3 k-points): 65 s on 16 vCPUs (AMD EPYC).", "r²SCAN single point with independent-particle optics (39 atoms, 32 k-points, 356 bands, k·p interpolation between the k-points): 3.3 min on 4 vCPUs (AMD EPYC).", "r²SCAN single point with independent-particle optics (39 atoms, 32 k-points, 1 k-point for the optics, 123 empty bands): 62 s on 4 vCPUs (AMD EPYC).", "Together these used 35 vCPU-minutes."]}}